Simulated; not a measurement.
{"fragment": "CH3C", "formula": "C2H3", "face": "Rh(211)", "about": "Part of a network of reactions for the thermal atomic layer deposition of Rh on itself. The slab was cut from the crystal at rev-vdW-DF2's lattice (a = 3.811 Å), and is 8.4 Å thick, with its lowest 50% of atoms held. It has (111) terraces three atoms wide, between (100) steps. In rev-vdW-DF2's tests of this slab with Cl, CO and an adatom, a finer k-mesh than the energies' moved an energy of adsorption by up to 0.02 eV (1.3%), a wider cell (where the site was the same) by 0.006 eV (0.4%), and more held layers by 0.03 eV (1.7%), where the percentages are of those energies' mean size. The clean slab has no moment in rev-vdW-DF2, but r²SCAN+rVV10 has a magnetic state that is 2 meV an atom lower, which isn't used.", "method": "Plane-wave PAW DFT. rev-vdW-DF2 made the structures and vibrations, from starts that learned potentials proposed, and r²SCAN+rVV10, optB88-vdW and RPBE are single points on those structures. optB88-vdW is close kin to rev-vdW-DF2, so their agreement shows little, and RPBE has no dispersion, so it binds large fragments too weakly. A star marks what is adsorbed. Each fragment is alone in its cell on a clean face, where a film that grows is crowded and rough. Energies are electronic, with no zero-point energy unless they say so. The slab is Rh72, with its lowest 36 atoms held, in a cell of 1.07 nm² by 25 Å, with a dipole correction. Its k-mesh is 2×2 shifted for structures and 3×3 for energies, which are extrapolated from a Gaussian smearing of 0.2 eV. Each energy had a search for lower electronic states. rev-vdW-DF2's also tested for a magnet, and the other methods have spin only where it found one. Free molecules and solids were relaxed in rev-vdW-DF2 too, in cells and meshes of their own, and each method has one cutoff for them and the slab. Atoms count as bonded within 1.22 times the sum of their covalent radii plus 0.1 Å, and hollows of different stacking aren't told apart. Wavenumbers are with the slab held still, so by the reduced mass the stretch of a bond to one of its atoms is too low, by up to about half where that atom is much the lighter.", "search": "The learned potential PET-MAD relaxed 40 starts, which were made by docking it at random sites. It then tried 16 changes to the lowest. Another learned potential relaxed 96 more starts. DFT relaxed 5 of the proposed structures.", "known_errors": ["Against 9 binding energies of H, O and small molecules on Ru, Rh and Ir, derived from measurements, the mean absolute error was 0.33 eV (29% of the mean size) in rev-vdW-DF2, 0.49 (43%) in r²SCAN+rVV10, 0.33 (29%) in optB88-vdW and 0.29 (25%) in RPBE. In rev-vdW-DF2, all of them were too strong. RPBE's error is mostly that of NH₃ and two alkanes, which it binds too weakly or not at all. In rev-vdW-DF2, 7 differences between them of over 0.2 eV (0.61 on average) were 25% off, and 100% had the right sign. So rev-vdW-DF2 missed our pass mark (0.2 eV and 25%, with differences under 50% off and 85% right in sign). Trends between faces are barely tested. No measured case had a halogen, a precursor or a large ligand, or was on Mo or a compound.", "A random 75 early fragments were searched again, about three times as hard and from another seed. In rev-vdW-DF2 that found a state over 0.1 eV lower (3% of a mean formation energy) in 6 of them, by at most 0.8 eV. The larger ones among them had had about 50 to 65 starts on PET-MAD, where later ones have 112."], "formation_energy_eV": {"reaction": "2 CH4(g) → CH3C* + 2.5 H2(g)", "rev-vdW-DF2": 0.93, "r²SCAN+rVV10": 1.0, "optB88-vdW": 0.97, "RPBE": 1.58, "range": "0.65 eV, 58% of their mean size (0.07 eV without RPBE)", "signs": "agree"}, "in_rev-vdW-DF2": {"bonded": "C to 3 Rh", "bonds_to_the_slab_Å": {"C1–Rh(s)": [1.97, 1.97, 1.99]}, "own_bonds_Å": {"C1–C2": 1.5, "C2–H3": 1.1, "C2–H4": 1.1, "C2–H5": 1.1}, "bader_charge_e": -0.21, "bader_charges_e": {"C1": -0.34, "C2": 0.02, "H3": 0.03, "H4": 0.04, "H5": 0.04}, "work_function_eV": {"clean": 5.15, "with_it": 4.78}, "d_band_centre_of_the_bonded_atoms_when_clean_eV": -1.69, "largest_move_of_a_slab_atom_Å": 0.1, "wavenumbers_cm-1": "103 130 137 380 426 450 939 943 1064 1318 1393 1395 2911 2978 2983", "poses_and_their_eV_above_it_on_the_structures_mesh": [["C to 3 Rh", 0.0], ["C to 3 Rh", 0.02], ["C to 4 Rh", 0.1]], "structure_Å": "C1 0.00 0.00 0.95; C2 -0.29 -0.36 2.37; H3 0.27 0.30 3.06; H4 -1.37 -0.25 2.59; H5 -0.01 -1.40 2.58; Rh(s) -0.74 -0.91 -0.65; Rh(s) -0.40 1.72 0.07; Rh(s) 1.76 -0.05 0.07"}, "run_times": ["a search for a fragment's poses with the learned potential PET-MAD (77 atoms): 141 s on 16 vCPUs (AMD EPYC).", "relaxations with a learned potential, and not DFT (77 atoms): 11 s on one shared H100.", "rev-vdW-DF2 relaxation of a slab, 6 runs (72 to 77 atoms): 34 to 697 s each on 16 vCPUs (AMD EPYC, Intel Xeon).", "rev-vdW-DF2 single point on a slab, with a search for lower electronic states, 3 runs (72 to 77 atoms): 25 to 1,633 s each on 16 vCPUs (AMD EPYC, Intel Xeon).", "r²SCAN+rVV10 single point on a slab, with a search for lower electronic states, 2 runs (72 to 77 atoms): 122 to 197 s each on 16 vCPUs (AMD EPYC).", "optB88-vdW single point on a slab, with a search for lower electronic states, 2 runs (72 to 77 atoms): 38 to 56 s each on 16 vCPUs (AMD EPYC).", "RPBE single point on a slab, with a search for lower electronic states, 2 runs (72 to 77 atoms): 29 to 102 s each on 16 vCPUs (AMD EPYC).", "rev-vdW-DF2 force constants of an adsorbate by finite differences in the DFT code (77 atoms): 1,107 s on 16 vCPUs (Intel Xeon)."]}